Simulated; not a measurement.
{"formula": "Sc2PtSb", "space_group": "Amm2", "property": "optical response and colour of a metal", "method": {"name": "r²SCAN", "program": "dft", "known_error": "In our tests on 21 metals, its reflectance near 633 nm missed the measured one by 4 percentage points in the median, but by 19 to 28 in copper, TiN and AuAl₂, and in an earlier test by 38 in VN."}, "notes": ["The spectrum is that of independent particles, without local fields or spin–orbit coupling. The free electrons' damping isn't calculated, but taken as 0.1 eV. The transitions between bands are smeared by 0.1 eV, and their lifetimes, which would smooth peaks and dips, are left out.", "A reflectance is a flat surface's at normal incidence, and the colour is that of its mirror reflection in daylight. They and ε are means over polarisations. The film is free-standing and has that mean ε, and the sunlight is AM1.5G. The sphere is far smaller than the wavelength, and a value for a range is a mean over photon energy.", "The lowest plasmon is taken as the first energy at which ε₁ rises through zero with an ε₂ under 2, or under 5 if that zero is sharp. The strongest peak of energy loss can lie far higher. Over 8 eV ε₁ often grazes zero, so the plasmon can be many eV wide, and another zero could have counted. Its energy hasn't been tested against measurement."], "values": {"unscreened_plasma_energy_of_free_electrons_eV": 3.19, "least_unscreened_plasma_energy_over_polarisations_eV": 2.12, "polarisation_of_plasmon_and_onset": "along b", "lowest_plasmon_eV": 14.4, "interband_onset_eV": null, "reflectance_percent": {"450 nm": 45, "550 nm": 53, "633 nm": 49, "650 nm": 47}, "permittivity_at_633_nm": {"ε1": 14, "ε2": 20}, "interband_ε2": {"0.5 eV": 18, "0.75 eV": 14, "1 eV": 16, "1.25 eV": 19, "1.5 eV": 15, "2 eV": 22, "3 eV": 14, "5 eV": 9.3}, "colour_CIELAB": {"L*": 77, "a*": -5, "b*": 5, "C*": 7}, "sunlight_absorbed_by_an_opaque_piece_percent": 51, "daylight_through_a_10_nm_film_percent": 19, "width_of_hyperbolic_range_eV": 0.22, "absorption_of_a_small_sphere_in_water_um2_per_um3": {"400 to 700 nm": 14, "700 to 1350 nm": 5.4}, "mean_interband_ε2_from_800_to_2500_nm": 16}, "structure": {"cell": {"a": 4.092, "b": 3.901, "c": 10.649}, "sites": [["Sc", "2a", 0, 0, 0], ["Sc", "2b", 0.5, 0, 0.2928], ["Pt", "2a", 0, 0, 0.7529], ["Sb", "2b", 0.5, 0, 0.5715]], "relaxed_in": "r²SCAN", "starting_structure": "a calculated one from the Alexandria database"}, "ground_state": {"method": "r²SCAN", "program": "dft", "energy_above_hull_meV_per_atom": 83, "magnetic_order": "none"}, "notes_on_the_results": {"notes": ["The free electrons' plasma energy is 3.19 eV (2.7 along a, 4.3 along b and 2.1 along c). The plasmon is given for light polarised along b, where the crystal conducts best. That polarisation's ε₁ first rises through zero at 1.20 eV, but with an ε₂ of 14 that is too damped to count as a plasmon. The lowest zero that is sharp, or has little loss, is the plasmon at 14.40 eV.", "Up to 8 eV, the mean ε₂ of the transitions between bands has local peaks of 21 at 0.4 eV, 19 at 1.2 eV and 24 at 2.2 eV. For light polarised along b, the ε₂ of the transitions between bands is already over 1 at 0.3 eV, the lowest energy that is looked at, so no onset is given. A clear window, in which it stays under 1 just above the plasmon, is looked for only where the plasmon lies under 5 eV.", "At 633 nm, by axis, ε is 10 + 20i along a, 12 + 15i along b and 20 + 26i along c. Depending on the polarisation, it reflects 49% along a, 43% along b and 53% along c, a contrast of 10 points.", "The absorption of a small sphere of it in water has no strong, clear peak between 0.5 and 5 eV, but rises to 55 μm² per μm³ by 5 eV. The sphere's plasmon needs ε₁ near −3.5 and a small ε₂.", "From 0.59 eV to 0.81 eV the crystal is hyperbolic: ε₁ is negative for one polarisation and positive for another, and in both larger in size than ε₂. The loss matters least at 0.73 eV, where ε is 21 + 17i along a, −24 + 18i along b and 18 + 13i along c. Its lower end is set by the positive ε₁, and just beyond it ε is 14 + 15i along a. Its upper end is set by the negative ε₁, and just beyond it ε is −15 + 15i along b."]}, "run_times": {"this_property": ["r²SCAN single point with independent-particle optics (4 atoms, 672 k-points, 336-point k-mesh for the optics, 68 bands, k·p interpolation between the k-points): 1.8 min on 4 vCPUs (Intel Xeon)."]}}